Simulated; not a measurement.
{"formula": "PdAuAl", "space_group": "P-1", "property": "plasma frequency and Fermi velocity", "method": {"name": "r²SCAN", "program": "The DFT code and BoltzTraP2 26.3.1", "known_error": "In our tests on 28 metals, its plasma frequencies missed the measured ones by 13% in the median and were mostly too high, most of all in the magnets Fe and FeSn, at 1.7 and 2.6 times the measured."}, "notes": ["BoltzTraP2 interpolated the bands from 3214 irreducible k-points. The sums over the Fermi surface are at 300 K, without spin–orbit coupling. The plasma frequency is Drude's, unscreened. All electrons are taken to have one mean free path λ, which isn't calculated. Correlations that make electrons heavier are left out."], "values": {"plasma_frequency_eV": 5.96, "rms_fermi_velocity_1e5_m_per_s": 8.8, "resistivity_times_mean_free_path_1e-16_ohm_m2": 12.9, "lowest_plasma_frequency_eV": 5.25, "highest_plasma_frequency_eV": 6.55, "resistivity_times_mean_free_path_along_best_axis_1e-16_ohm_m2": 11.3, "resistivity_times_mean_free_path_along_worst_axis_1e-16_ohm_m2": 15.7}, "structure": {"cell": {"a": 4.391, "b": 4.965, "c": 5.177, "alpha": 102.17, "beta": 114.12, "gamma": 104.9}, "sites": [["Pd", "2i", 0.2099, 0.2358, 0.2852], ["Au", "2i", 0.4787, 0.7728, 0.1156], ["Al", "2i", 0.1046, 0.7277, 0.3902]], "relaxed_in": "r²SCAN", "starting_structure": "a calculated one from the Alexandria database"}, "ground_state": {"method": "r²SCAN", "program": "dft", "energy_above_hull_meV_per_atom": 69, "magnetic_order": "none"}, "notes_on_the_results": {"notes": ["The plasma frequency is 6.55 eV at 19° from a, 6.00 at 14° from c and 5.25 at 18° from the normal to the ac plane, with a root mean square of 5.96. On their own k-mesh, these sums have 0.27 states per eV and atom at the Fermi level.", "The resistivity times λ is 11.3 × 10⁻¹⁶ Ω m² at 20° from [1−10], 12.4 at 12° from c and 15.7 at 18° from the normal to the ac plane, with a harmonic mean of 12.9.", "The remaining notes are on the crystal's structure and ground state.", "The crystal lies 69 meV per atom above another structure of this formula, one built by analogy with a form of PdAuGa, in space group P-62m."]}, "run_times": {"this_property": ["r²SCAN single point with band energies, 6 runs (6 atoms, 504 k-points): from 11 s (bands at 320 k-points) to 32 s (bands at 1,607 k-points) on 16 vCPUs (Intel Xeon), summing to 2.2 min.", "BoltzTraP2, band interpolation and Boltzmann transport, 2 runs (6 atoms, 4 bands): 10 s (434 irreducible k-points) and 13 s (1,171 irreducible k-points) on 4 vCPUs (AMD EPYC).", "BoltzTraP2, band interpolation and Boltzmann transport (6 atoms, 4 bands, 3,214 irreducible k-points): 24 s on 32 vCPUs (Intel Xeon).", "Together these used 49 vCPU-minutes."]}}